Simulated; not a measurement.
{"formula": "Y2Ni3P4", "space_group": "P-4m2", "property": "band gap", "method": {"name": "HSE06, without phonons or spin–orbit coupling", "program": "dft", "known_error": "In our tests HSE06 closed several narrow gaps, of up to 0.3 eV, and an optical one of 0.75 eV. A zero can also be false where the real crystal has a lower symmetry."}, "values": {"band_gap_eV": 0.0}, "structure": {"cell": {"a": 3.85, "c": 9.174}, "sites": [["Y", "2g", 0, 0.5, 0.2618], ["Ni", "1a", 0, 0, 0], ["Ni", "1b", 0.5, 0.5, 0], ["Ni", "1c", 0.5, 0.5, 0.5], ["P", "2g", 0, 0.5, 0.623], ["P", "2g", 0, 0.5, 0.8727]], "relaxed_in": "r²SCAN", "starting_structure": "a guess, made by putting other elements into another crystal's structure, and relaxing or resizing it with learned potentials"}, "ground_state": {"method": "r²SCAN", "program": "dft", "energy_above_hull_meV_per_atom": 2, "band_gap_eV": 0.0, "magnetic_order": "none"}, "run_times": {"this_property": ["HSE06 single point with band energies (9 atoms, 147 k-points, bands at 7 k-points): 2.3 min on 16 vCPUs (AMD EPYC)."]}}